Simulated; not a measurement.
{"formula": "V6(P3O10)(P2O7)2", "space_group": "P2_1/m", "property": "Bader charges", "method": {"name": "r²SCAN+U (U = 1 eV on V), with Bader's analysis of the density", "program": "our DFT code", "known_error": "In our tests on over 100 crystals, our DFT code's and VASP's mean charges of an element differed by 0.01 e in the median, and by about 0.3 e at most, in perchlorates, where our DFT code's match a calculation with all the electrons."}, "notes": ["Sites are numbered by element in the order of the structure's list, and are given only where an element's atoms differ by 0.05 e or more.", "A Bader charge is not an oxidation state: in a salt it's usually smaller, and in an alloy it also counts how the atoms share the space.", "Our own script averages the atoms' charges, and gives any maximum of the density on a bond between two like atoms of a non-metal or metalloid to those atoms.", "Electrons between the atoms, as in an electride, count as an atom's unless the density has a maximum there.", "The remaining notes are on the crystal's structure and ground state.", "r²SCAN+U can choose the wrong magnetic order, or give one to a crystal that really has none."], "caution": "The crystal's structure or ground state is in some doubt; see the notes after the results.", "values": {"mean_charges_e": {"V": 1.69, "P": 3.89, "O": -1.56}, "charges_of_unlike_sites_e": {"V1": 1.79, "V2": 1.6, "V3": 1.69, "O1": -1.54, "O2": -1.54, "O3": -1.54, "O4": -1.53, "O5": -1.56, "O6": -1.56, "O7": -1.55, "O8": -1.55, "O9": -1.54, "O10": -1.55, "O11": -1.63, "O12": -1.55, "O13": -1.61}, "mean_basin_volumes_Å3": {"V": 10.3, "P": 2.7, "O": 14.2}}, "structure": {"cell": {"a": 5.235, "b": 26.477, "c": 6.502, "beta": 106.69}, "sites": [["V", "4f", 0.1058, 0.1861, 0.27], ["V", "4f", 0.1762, 0.047, 0.689], ["V", "4f", 0.2063, 0.5991, 0.0903], ["P", "2e", 0.535, 0.25, 0.0866], ["P", "4f", 0.2387, 0.1684, 0.7992], ["P", "4f", 0.2904, 0.0231, 0.2016], ["P", "4f", 0.3346, 0.6082, 0.6242], ["O", "2e", 0.3447, 0.25, 0.2237], ["O", "2e", 0.8301, 0.25, 0.201], ["O", "4f", 0.0506, 0.1649, 0.9423], ["O", "4f", 0.1184, 0.1932, 0.5877], ["O", "4f", 0.1294, 0.0504, 0.9994], ["O", "4f", 0.1366, 0.0204, 0.367], ["O", "4f", 0.1608, 0.5962, 0.3977], ["O", "4f", 0.1625, 0.624, 0.7678], ["O", "4f", 0.3851, 0.1188, 0.7902], ["O", "4f", 0.4045, 0.5277, 0.1599], ["O", "4f", 0.44, 0.5535, 0.71], ["O", "4f", 0.4363, 0.1424, 0.363], ["O", "4f", 0.4862, 0.2029, 0.9361]], "relaxed_in": "r²SCAN+U (U = 1 eV on V)", "starting_structure": "a calculated one from the Materials Project"}, "ground_state": {"method": "r²SCAN+U", "program": "our DFT code", "energy_above_hull_meV_per_atom": 31, "magnetic_order": "antiferromagnetic", "kind_of_order_is_decided_in_this_method": false}, "notes_on_the_results": {"notes": ["The basins leave out 2% of the cell, where the density is under 0.001 electrons per bohr³.", "The remaining notes are on the crystal's structure and ground state.", "The magnetic order is undecided, since the lowest states are too close to rank with confidence.", "The ground state's Fermi level lies about 0.1 eV below a gap of about 2.8 eV, with 2 holes between them for every 74 atoms. A functional without exact exchange, or a high symmetry, can spread out a carrier that the real crystal traps.", "The crystal comes out as a metal with its U, which suits insulators: a U favours moments, and an order of charges or orbitals that would open a gap can be missed."]}, "run_times": {"this_property": ["Our DFT code, r²SCAN+U single point with Bader charges (74 atoms, 144 k-points, spin-polarised): 22 min on 32 vCPUs (Intel Xeon)."]}}